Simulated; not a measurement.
{"material": "amorphous SiO₂/largely crystalline HfO₂ with an oxide layer of 75% Dy and 25% Ta", "family": "dipole layers between amorphous silica and largely crystalline hafnia", "design": {"dopant": "Dy", "codopant": "Ta", "share": 25}, "added_cations_1e14_per_cm2": {"Dy": 5.44, "Ta": 1.81}, "method": "Learned potentials made this structure. NEP89 quenched the two films, and PET-MAD relaxed them, and then, with every mass set to 25 u, melted the middle of the stack at 5000 K, held it at 3200 K for 4.5 ps, cooled it to 1400 K in 9 ps and then to 100 K, and relaxed it. r²SCAN in our DFT code at 500 eV (PAW, Γ point, dipole correction) then relaxed it for up to 12 steps, towards 0.12 eV/Å. Atoms tagged 0 stayed where the potentials put them, and those tagged 2 moved as one body. The undoped stacks' and crystalline oxides' values were calculated beforehand in our DFT code, with the same PAW files. A threshold shift is the vacuum step of a blank, which is the same stack with a layer of HfO₂, less this stack's. The learned potential is poor for open 4f shells, so it melted Y in place of Dy, and only the DFT relaxation tells the two apart. There Dy is trivalent, with its 4f electrons held in the core, so their levels are left out of the gap.", "check_against_measurements": "This method missed its check: for six elements, differences between mean shifts were 0.32 V off, where 0.25 was allowed and predicting no change gives 0.44. That supports a large change's direction, and not its size. The other quantities are unchecked. Measured with Dy alone, in other stacks: about −0.25 V from a 1 nm cap, of which an unknown share reached the interface (Van Elshocht et al., Journal of Vacuum Science and Technology B 27, 209, 2009).", "limits": "There is no silicon channel, gate metal or fixed charge, and the layer was put at the interface by hand. The potentials have no explicit long-range electrostatics. PET-MAD's energies favour large dipoles more than r²SCAN's do, so it probably exaggerates differences between layers. The slab's free faces can set its gap. The melt's height is fixed by an assumed volume for each oxide, which the added thickness mostly repeats.", "note": "This is one small glass. Its step scatters from glass to glass by 0.6 to 1.2 V, depending on the layer, so only the mean of many is a prediction. A state's shares are as our DFT code divides it among the atoms, and another division would give other shares.", "caution": "Some of these results are doubtful; see the notes after them.", "zero_of_the_shifts": "The blank only adds HfO₂ to HfO₂, which should shift nothing, yet its vacuum step lies 0.26 ± 0.05 V from that of the stack with no layer, for an unknown cause. So the zero of these shifts is unsure by about that much, and those from the blank were mostly more negative than the measured ones.", "threshold_shift_of_all_cells_V": {"mean": -0.302, "standard_error": 0.072, "cells": 127, "mean_from_the_stack_with_no_layer": -0.039}, "r2SCAN": {"vacuum_step_hafnia_less_silica_eV": 0.82, "slab_gap_eV": 3.681, "highest_filled_state_shares": {"O": 0.94, "Si": 0.0, "Hf": 0.06, "Dy": 0.0, "Ta": 0.0}, "lowest_empty_state_shares": {"O": 0.38, "Si": 0.01, "Hf": 0.12, "Dy": 0.02, "Ta": 0.47}, "threshold_shift_V": -1.274, "largest_force_left_eV_per_angstrom": 0.062, "dopants": {"Dy": {"effective_coordination_number": 5.55, "oxygen_bond_angstrom": 2.27, "share_of_its_oxygens_on_Si": 0.31, "share_of_its_oxygens_on_Hf": 0.66}, "Ta": {"effective_coordination_number": 5.5, "oxygen_bond_angstrom": 1.971, "share_of_its_oxygens_on_Si": 0.08, "share_of_its_oxygens_on_Hf": 0.83}}, "Si_O_Si_bridges": 45, "oxygens_on_one_Si": 7, "O_O_bonds": 0}, "structure_from_the_learned_potentials": {"cell_angstrom": [10.5, 10.5, 30.0], "elements": "O O Si Si Si O O O Si O O Si O O Si O Si O Si Si O O O O O Si O Si O O O O Si O Si Si O O Si O O O O Si O O O O O O Si O O Si O O O O O O Si O Si O Si Si O O O Si Si O O O O O O O Hf O O Hf O Hf O Hf Hf O Hf O Hf Hf O O Hf O O O Hf O O O O O O Hf O O Hf O O Hf O O Hf O Hf O Hf O Hf Hf Hf O Hf O Hf O O O Hf O O O O O O O O O Hf O O Hf O O O Dy Dy Ta O O O O O Dy O Ta Dy Dy O Dy O O O O", "tags": "1110001110011001101110100001111000000010001001111010111100111110101110002211112111212211122112112221222112211121111121111221221112121211221111121111111111111111111111", "positions_angstrom": [[5.998, 9.621, 13.883], [9.552, 0.671, 10.998], [0.869, 6.361, 11.366], [5.177, 0.056, 7.178], [10.236, 8.836, 7.564], [8.065, 0.122, 8.877], [3.114, 3.567, 12.548], [1.466, 0.304, 10.97], [0.273, 0.631, 12.185], [1.141, 4.42, 7.957], [4.697, 5.555, 5.997], [1.666, 3.32, 11.865], [9.474, 0.777, 13.389], [2.021, 5.082, 5.592], [1.091, 3.98, 6.391], [4.492, 8.879, 16.115], [4.969, 9.193, 12.717], [6.965, 6.523, 7.14], [9.057, 10.013, 9.994], [4.833, 4.847, 9.784], [1.097, 6.281, 9.782], [5.476, 10.496, 8.741], [10.302, 6.769, 15.522], [4.266, 1.364, 6.779], [8.49, 2.088, 7.148], [3.159, 6.142, 6.123], [2.283, 10.496, 5.807], [5.353, 0.39, 10.317], [0.933, 4.83, 12.041], [1.816, 2.78, 10.344], [5.24, 6.238, 10.546], [9.384, 10.019, 6.768], [2.674, 8.983, 6.321], [4.204, 9.258, 6.898], [2.622, 1.268, 6.791], [8.585, 3.684, 6.804], [8.774, 4.814, 7.985], [2.877, 6.382, 7.71], [2.326, 1.242, 9.979], [6.706, 0.15, 6.571], [2.934, 7.616, 5.439], [1.292, 8.655, 7.152], [1.769, 7.522, 12.007], [8.154, 0.487, 7.299], [1.854, 2.555, 6.212], [8.383, 8.885, 10.987], [3.231, 4.824, 9.68], [3.407, 9.523, 12.931], [5.194, 3.653, 10.833], [9.471, 7.399, 7.371], [4.702, 3.68, 12.384], [7.084, 4.106, 6.213], [7.341, 6.622, 12.046], [2.042, 8.684, 13.167], [6.506, 1.21, 11.064], [5.088, 7.536, 12.981], [10.009, 3.853, 5.958], [5.543, 4.683, 8.361], [5.291, 9.465, 11.167], [8.164, 6.723, 9.566], [8.419, 7.283, 11.034], [5.308, 5.075, 12.941], [5.403, 2.375, 15.018], [2.164, 1.002, 8.351], [5.743, 6.358, 12.076], [2.068, 5.464, 8.773], [0.818, 2.185, 12.636], [3.887, 1.128, 10.408], [5.364, 2.571, 13.369], [8.352, 6.4, 8.003], [6.032, 5.204, 6.887], [10.206, 9.215, 9.144], [9.305, 3.301, 22.916], [1.8, 10.161, 22.298], [1.857, 7.73, 17.752], [8.908, 7.452, 18.566], [9.157, 1.628, 16.736], [9.755, 5.111, 20.747], [3.242, 8.562, 22.746], [2.375, 5.025, 20.681], [4.344, 0.844, 17.929], [0.759, 9.359, 17.94], [9.884, 8.645, 24.561], [5.815, 3.669, 21.568], [1.83, 1.566, 24.222], [3.011, 1.525, 22.56], [6.004, 7.806, 15.168], [0.204, 2.896, 18.658], [7.829, 9.132, 19.114], [4.059, 3.343, 22.712], [8.617, 1.382, 22.712], [0.511, 0.117, 20.714], [0.938, 8.73, 19.937], [6.741, 4.718, 23.457], [5.915, 10.252, 21.63], [4.497, 1.017, 20.857], [9.696, 6.995, 22.675], [7.143, 7.708, 24.488], [5.867, 6.582, 23.536], [8.274, 5.554, 17.064], [9.81, 10.136, 22.421], [1.435, 3.517, 22.423], [1.911, 8.613, 24.376], [6.784, 1.878, 21.867], [2.213, 7.804, 14.497], [0.556, 6.888, 24.136], [1.654, 6.777, 22.438], [7.286, 0.485, 18.454], [5.193, 7.157, 20.331], [4.873, 5.624, 21.706], [1.823, 4.992, 24.446], [3.07, 7.319, 16.191], [6.359, 6.074, 19.048], [0.89, 5.306, 18.699], [8.926, 1.776, 18.722], [2.609, 5.335, 16.479], [8.65, 5.205, 22.677], [8.175, 3.676, 13.799], [0.731, 3.882, 20.386], [4.162, 1.402, 15.404], [1.986, 6.852, 19.703], [2.954, 5.138, 22.737], [0.442, 3.35, 24.117], [1.94, 1.772, 20.725], [8.313, 8.504, 23.082], [9.826, 1.385, 24.404], [1.128, 4.083, 17.044], [7.471, 4.461, 20.923], [5.839, 8.988, 19.681], [7.31, 10.298, 23.08], [3.6, 1.948, 19.418], [9.846, 5.176, 24.457], [4.857, 3.487, 19.695], [5.327, 8.353, 22.299], [7.323, 6.873, 22.033], [3.323, 7.983, 20.822], [3.872, 6.728, 23.798], [4.238, 10.486, 22.984], [1.364, 2.142, 15.932], [7.907, 9.316, 21.011], [8.199, 5.355, 19.203], [2.915, 3.014, 17.734], [5.618, 3.612, 16.008], [0.618, 10.235, 24.01], [7.821, 6.904, 14.814], [9.801, 6.708, 11.738], [9.727, 10.302, 19.059], [7.598, 1.701, 12.881], [4.627, 4.805, 17.694], [2.716, 1.113, 16.712], [4.924, 6.378, 15.959], [1.782, 10.062, 16.143], [7.893, 3.463, 18.442], [10.176, 4.176, 15.664], [1.855, 0.521, 18.476], [10.346, 0.489, 15.314], [6.787, 1.51, 15.176], [8.85, 7.316, 16.478], [8.073, 3.464, 16.099], [5.938, 0.008, 16.741], [9.617, 1.685, 20.831], [9.498, 5.379, 13.963], [3.824, 6.518, 18.866], [0.848, 9.821, 13.185], [7.132, 8.583, 16.704], [9.768, 9.175, 16.575]]}, "structure_after_r2SCAN": {"cell_angstrom": [10.5, 10.5, 30.0], "elements": "O O Si Si Si O O O Si O O Si O O Si O Si O Si Si O O O O O Si O Si O O O O Si O Si Si O O Si O O O O Si O O O O O O Si O O Si O O O O O O Si O Si O Si Si O O O Si Si O O O O O O O Hf O O Hf O Hf O Hf Hf O Hf O Hf Hf O O Hf O O O Hf O O O O O O Hf O O Hf O O Hf O O Hf O Hf O Hf O Hf Hf Hf O Hf O Hf O O O Hf O O O O O O O O O Hf O O Hf O O O Dy Dy Ta O O O O O Dy O Ta Dy Dy O Dy O O O O", "tags": "1110001110011001101110100001111000000010001001111010111100111110101110002211112111212211122112112221222112211121111121111221221112121211221111121111111111111111111111", "positions_angstrom": [[5.924, 9.578, 13.931], [9.603, 0.717, 10.912], [0.843, 6.369, 11.324], [5.177, 0.056, 7.178], [10.236, 8.836, 7.564], [8.065, 0.122, 8.877], [3.083, 3.653, 12.506], [1.491, 0.298, 10.953], [0.278, 0.628, 12.147], [1.141, 4.42, 7.957], [4.697, 5.555, 5.997], [1.643, 3.333, 11.842], [9.448, 0.754, 13.28], [2.021, 5.082, 5.592], [1.091, 3.98, 6.391], [4.397, 8.732, 16.057], [4.921, 9.199, 12.733], [6.965, 6.523, 7.14], [9.068, 10.034, 9.982], [4.821, 4.855, 9.772], [1.074, 6.291, 9.738], [5.476, 10.496, 8.741], [10.215, 6.706, 15.33], [4.266, 1.364, 6.779], [8.49, 2.088, 7.148], [3.159, 6.142, 6.123], [2.283, 10.496, 5.807], [5.349, 0.423, 10.308], [0.874, 4.83, 11.973], [1.801, 2.789, 10.32], [5.22, 6.258, 10.501], [9.384, 10.019, 6.768], [2.674, 8.983, 6.321], [4.204, 9.258, 6.898], [2.622, 1.268, 6.791], [8.585, 3.684, 6.804], [8.774, 4.814, 7.985], [2.877, 6.382, 7.71], [2.328, 1.259, 9.974], [6.706, 0.15, 6.571], [2.934, 7.616, 5.439], [1.292, 8.655, 7.152], [1.76, 7.522, 11.935], [8.154, 0.487, 7.299], [1.854, 2.555, 6.212], [8.38, 8.928, 10.985], [3.219, 4.823, 9.675], [3.358, 9.513, 12.923], [5.178, 3.656, 10.796], [9.471, 7.399, 7.371], [4.675, 3.699, 12.34], [7.084, 4.106, 6.213], [7.314, 6.659, 11.995], [2.008, 8.643, 13.143], [6.526, 1.259, 10.965], [5.036, 7.531, 12.918], [10.009, 3.853, 5.958], [5.543, 4.683, 8.361], [5.284, 9.532, 11.202], [8.138, 6.76, 9.544], [8.4, 7.325, 11.011], [5.321, 5.076, 12.892], [5.346, 2.287, 14.889], [2.164, 1.002, 8.351], [5.724, 6.37, 12.031], [2.068, 5.464, 8.773], [0.833, 2.174, 12.61], [3.891, 1.168, 10.382], [5.292, 2.526, 13.253], [8.352, 6.4, 8.003], [6.032, 5.204, 6.887], [10.206, 9.215, 9.144], [9.23, 3.187, 22.7], [1.725, 10.048, 22.081], [1.649, 7.555, 17.576], [8.837, 7.345, 18.402], [9.052, 1.557, 16.559], [9.691, 4.982, 20.544], [3.167, 8.448, 22.53], [2.3, 4.905, 20.465], [4.273, 0.707, 17.744], [0.669, 9.242, 17.772], [9.809, 8.531, 24.345], [5.743, 3.554, 21.375], [1.755, 1.453, 24.006], [2.936, 1.411, 22.343], [5.902, 7.667, 15.114], [0.134, 2.742, 18.441], [7.747, 9.041, 18.903], [3.984, 3.23, 22.496], [8.542, 1.268, 22.496], [0.437, 0.003, 20.519], [0.846, 8.62, 19.76], [6.666, 4.604, 23.241], [5.845, 10.139, 21.428], [4.44, 0.919, 20.663], [9.621, 6.881, 22.459], [7.068, 7.594, 24.271], [5.792, 6.468, 23.32], [8.253, 5.45, 16.897], [9.736, 10.022, 22.205], [1.36, 3.403, 22.207], [1.836, 8.499, 24.16], [6.722, 1.763, 21.631], [2.183, 7.702, 14.422], [0.482, 6.774, 23.92], [1.579, 6.663, 22.221], [7.205, 0.394, 18.246], [5.1, 7.06, 20.108], [4.797, 5.521, 21.481], [1.748, 4.878, 24.229], [2.993, 7.156, 16.139], [6.258, 5.944, 18.834], [0.815, 5.146, 18.496], [8.829, 1.681, 18.551], [2.534, 5.178, 16.293], [8.575, 5.091, 22.461], [8.081, 3.655, 13.627], [0.656, 3.742, 20.178], [4.133, 1.276, 15.25], [1.871, 6.728, 19.53], [2.879, 5.024, 22.521], [0.367, 3.236, 23.901], [1.872, 1.666, 20.51], [8.238, 8.391, 22.866], [9.751, 1.271, 24.188], [1.056, 3.929, 16.856], [7.388, 4.358, 20.717], [5.762, 8.88, 19.466], [7.235, 10.184, 22.864], [3.537, 1.82, 19.225], [9.772, 5.062, 24.241], [4.779, 3.37, 19.502], [5.252, 8.239, 22.083], [7.246, 6.768, 21.807], [3.236, 7.858, 20.606], [3.797, 6.614, 23.581], [4.163, 10.372, 22.768], [1.3, 2.003, 15.757], [7.83, 9.223, 20.794], [8.117, 5.258, 19.03], [2.846, 2.87, 17.542], [5.558, 3.517, 15.875], [0.543, 10.121, 23.794], [7.717, 6.792, 14.686], [9.78, 6.731, 11.674], [9.647, 10.205, 18.859], [7.581, 1.713, 12.804], [4.538, 4.663, 17.571], [2.651, 0.965, 16.541], [4.856, 6.228, 15.854], [1.69, 9.931, 15.98], [7.822, 3.372, 18.257], [10.11, 4.069, 15.459], [1.8, 0.378, 18.295], [10.26, 0.407, 15.209], [6.752, 1.458, 15.002], [8.773, 7.22, 16.326], [8.007, 3.395, 15.95], [5.866, -0.093, 16.536], [9.56, 1.592, 20.622], [9.43, 5.332, 13.824], [3.704, 6.461, 18.599], [0.808, 9.776, 13.118], [7.054, 8.456, 16.604], [9.656, 9.082, 16.415]]}, "notes_on_the_results": {"known_limit": "Where our DFT code holds a lanthanide's 4f shell in the core, it uses pslibrary's PAW files with an added f projector. That projector was set by agreement with VASP, so a repeat in VASP isn't wholly independent. "}, "run_times": ["melt and quench of 2 cells with the learned potential PET-MAD, 64 runs (166 atoms): 2,088 to 6,981 s each on 4 vCPUs (AMD EPYC, Intel Xeon).", "r²SCAN relaxation in our DFT code, 127 runs (166 atoms): 126 to 1,321 s each on 16 vCPUs (AMD EPYC, Intel Xeon).", "HSE06 single point in our DFT code, 4 runs (166 atoms): 553 to 970 s each on 16 vCPUs (AMD EPYC, Intel Xeon)."]}